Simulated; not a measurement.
{"formula": "KSrAsO4·8H2O", "space_group": "I4_1md", "property": "band gap", "method": {"name": "HSE06, without phonons or spin–orbit coupling, but for the values that name the coupling", "program": "dft"}, "structure": {"cell": {"a": 7.108, "c": 23.53}, "sites": [["K", "4a", 0, 0, -0.0002], ["Sr", "4a", 0, 0, 0.1596], ["H", "16c", 0.1095, 0.3543, 0.074], ["H", "16c", 0.1099, 0.1412, 0.3465], ["H", "16c", 0.1696, 0.2289, 0.6759], ["H", "16c", 0.1743, 0.2929, 0.7385], ["As", "4a", 0, 0, 0.5828], ["O", "8b", 0, 0.1981, 0.623], ["O", "8b", 0, 0.219, 0.3375], ["O", "8b", 0, 0.2831, 0.0872], ["O", "8b", 0, 0.3013, 0.7929], ["O", "16c", 0.2313, 0.2576, 0.4559]], "relaxed_in": "r²SCAN", "starting_structure": "a calculated one from the Materials Project"}, "values": {"band_gap_eV": 6.34, "gap_type": "direct", "valence_top_at": "Γ", "conduction_bottom_at": "Γ", "least_direct_gap_eV": 6.34, "band_gap_with_spin_orbit_eV": 6.34}, "ground_state": {"method": "r²SCAN", "program": "dft", "energy_above_hull_meV_per_atom": 0, "band_gap_eV": 5.12, "magnetic_order": "none"}, "notes_on_the_results": {"notes": ["Spin–orbit coupling doesn't change the gap in r²SCAN on this structure, and so is taken not to change HSE06's."], "on_the_method": {"known_error": "In our tests on 19 crystals other than halides to which it gave over 6 eV, HSE06 missed the measured gap, mostly an edge of absorption, by 0.65 eV on average, and was usually too narrow."}}, "run_times": {"this_property": ["HSE06 single point with band energies (62 atoms, 9 k-points, bands at 4 k-points): 78 s on 16 vCPUs (AMD EPYC).", "r²SCAN+SOC single point with band energies (62 atoms, 25 k-points, with a search for the band edges over many further k-points): 2.3 min on 16 vCPUs (AMD EPYC).", "Together these used 58 vCPU-minutes.", "Of these, the runs added for a study of the band edges with spin–orbit coupling (methods run: r²SCAN+SOC) used 37 vCPU-minutes.", "A calculation may also rest on runs that weren't added for it."]}}